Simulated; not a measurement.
{"formula": "Sr2Pd3O8", "space_group": "C2/m", "property": "band gap under pressure", "method": {"name": "r²SCAN, from cells of slightly less and more volume with the shape and atoms relaxed, at 0 K", "program": "dft", "known_error": "In our tests of r²SCAN on nine mostly stiff crystals without moments, the gap's dE/d ln V was on average 1.0 eV from the measured one and its dE/dP 7 meV per GPa, though a soft crystal's error per GPa can be many times that."}, "notes": ["The remaining notes are on the crystal's structure and ground state.", "In our tests on compounds of Rh, Ir, Pd, Pt or Au with oxygen or a halogen, the gap in r²SCAN was typically 30 to 50% narrower than HSE06's, which may itself be too wide."], "caution": "Some of these results are doubtful; see the notes after them.", "values": {"gap_slope_with_pressure_meV_per_GPa": 7.2, "gap_slope_with_log_volume_eV": -0.86, "least_direct_gap_slope_with_log_volume_eV": -0.97, "hydrostatic_bulk_modulus_GPa": 120}, "structure": {"cell": {"a": 11.636, "b": 6.207, "c": 5.277, "beta": 109.78}, "sites": [["Sr", "4i", 0.2788, 0, 0.8339], ["Pd", "2a", 0, 0, 0], ["Pd", "4h", 0, 0.2527, 0.5], ["O", "4i", 0.0931, 0, 0.4021], ["O", "4i", 0.4009, 0, 0.5453], ["O", "8j", 0.1002, 0.2219, 0.8909]], "relaxed_in": "r²SCAN", "starting_structure": "a calculated one from the Alexandria database"}, "ground_state": {"method": "r²SCAN", "program": "dft", "energy_above_hull_meV_per_atom": 0, "band_gap_eV": 1.16, "magnetic_order": "none"}, "notes_on_the_results": {"notes": ["With 2% less and more volume (steps of 0.02 in ln V), and the shape and atoms relaxed, the pressure changes by +2.50 and −2.29 GPa, which is a bulk modulus of 120 GPa. Each 1% of volume changes a by 0.44%, b by 0.32% and c by 0.24%, and the angles too.", "The r²SCAN gap changes by +17 meV when squeezed and by −18 meV when stretched, so dE/d ln V is −0.86 eV and dE/dP is 7.2 meV per GPa.", "The least direct gap changes by +19 meV when squeezed and by −20 meV when stretched, so its dE/d ln V is −0.97 eV and its dE/dP is 8.1 meV per GPa.", "A slope of under 1 eV in the volume is within the method's error, so even its sign is unsure."]}, "run_times": {"this_property": ["r²SCAN relaxation in a fixed cell, 7 runs (13 atoms, 216 k-points): from 11 s (1 step) to 21 s (4 steps) on 16 vCPUs (AMD EPYC), summing to 1.9 min.", "r²SCAN single point with band energies, 3 runs (13 atoms, bands at 66 k-points): from 17 s (60 k-points) to 18 s (48 k-points) on 4 vCPUs (AMD EPYC), summing to 52 s.", "Together these used 34 vCPU-minutes."]}}